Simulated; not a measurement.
{"formula": "Ac2InCrS6", "space_group": "P2_1/c", "property": "relaxed structure and formation energy", "method": {"name": "r²SCAN", "program": "dft", "known_error": "On compounds other than oxides and halides in our tests, it missed measured formation enthalpies by 0.06 eV per atom and volumes by 1.6% on average."}, "notes": ["A learned potential took the relaxation's first steps, and DFT finished it. No distortion of lower symmetry was looked for, except any that an order of spins or orbitals brings, so the crystal may be unstable against one.", "The values with spin–orbit coupling rest on a further run, with no atom moved and the spins started along c. All the others leave it out.", "The hull is built from a list of measured and predicted phases of these elements, in the same method. Most of those were relaxed by a learned potential and then loosely by DFT, which in a few left the potential's cell as it was.", "In our tests the cohesive energies of 22 transition metals missed by 0.4 eV per atom on average, and a compound carries its elements' errors in proportion.", "A label such as S1 counts that element's sites, in the structure's order.", "Our list of phases has no other structure of this formula, so none was compared.", "Actinium has no stable isotope, so this crystal is radioactive.", "r²SCAN can choose the wrong magnetic order, or give one to a crystal that really has none."], "caution": "Some of these results are doubtful; see the notes after them.", "values": {"formation_energy_eV_per_atom": -1.722, "energy_above_hull_meV_per_atom": 14, "cohesive_energy_eV_per_atom": 4.79, "band_gap_eV": 1.12, "gap_is_direct": true, "least_direct_gap_eV": 1.12, "density_g_per_cm3": 5.84, "volume_Å3_per_atom": 23.13, "magnetic_order": "ferromagnetic", "kind_of_order_is_decided_in_this_method": true, "net_moment_μB_per_formula_unit": 3.0, "formation_energy_with_spin_orbit_eV_per_atom": -1.718, "band_gap_with_spin_orbit_eV": 1.05, "dimensions_of_bonding": 3, "is_polar": false, "nearest_neighbours_Å": {"Cr–S": 2.42, "In–S": 2.58, "Ac–S": 2.98}, "neighbours": {"In": "6 S (2 at 2.58, 2 at 2.63 and 2 at 2.67 Å) [InS₆ octahedron]", "Cr": "6 S (2 at 2.42, 2 at 2.44 and 2 at 2.49 Å) [CrS₆ octahedron]", "Ac": "8 S at 2.98 to 3.30 Å [1 more S at 3.86 Å]", "S1": "1 Cr at 2.42 Å, 1 In at 2.58 Å (Cr–S–In 150°) and 2 Ac at 2.98 Å", "S2": "1 Cr at 2.44 Å, 1 In at 2.67 Å (Cr–S–In 147°) and 3 Ac (1 at 3.01, 1 at 3.14 and 1 at 3.30 Å)", "S3": "1 Cr at 2.49 Å, 1 In at 2.63 Å (Cr–S–In 146°) and 3 Ac (1 at 3.03, 1 at 3.13 and 1 at 3.29 Å)"}, "shortest_distances_of_other_pairs_Å": {"Cr–Ac": 3.82, "In–Ac": 3.82}, "lowest_mixture_of_other_formulas": [{"formula": "AcCrS3", "space_group": "Pnma", "share_of_atoms": 0.5, "formation_energy_eV_per_atom": -1.81, "structure_is_by_analogy": true}, {"formula": "Ac3InS6", "space_group": "P2_12_12", "share_of_atoms": 0.333, "formation_energy_eV_per_atom": -2.112, "structure_is_by_analogy": true}, {"formula": "In2S3", "space_group": "I4_1/amd", "share_of_atoms": 0.167, "formation_energy_eV_per_atom": -0.767, "structure_is_from": "the Materials Project"}], "energy_above_that_mixture_meV_per_atom": 14}, "structure": {"cell": {"a": 6.68, "b": 7.186, "c": 11.714, "beta": 124.63}, "sites": [["In", "2a", 0, 0, 0], ["Cr", "2d", 0.5, 0, 0.5], ["Ac", "4e", 0.279, 0.089, 0.7501], ["S", "4e", 0.1619, 0.0131, 0.2586], ["S", "4e", 0.2447, 0.684, 0.0453], ["S", "4e", 0.3689, 0.2025, 0.0481]], "relaxed_in": "r²SCAN", "before_relaxation": {"source": "a calculated one from the Alexandria database", "space_group": "P2_1/c", "cell": {"a": 6.674, "b": 7.229, "c": 11.69, "beta": 124.58}, "sites": [["In", "2a", 0, 0, 0], ["Cr", "2d", 0.5, 0, 0.5], ["Ac", "4e", 0.2824, 0.0932, 0.7505], ["S", "4e", 0.159, 0.0141, 0.2599], ["S", "4e", 0.2446, 0.6809, 0.0459], ["S", "4e", 0.3743, 0.2025, 0.0494]]}}, "notes_on_the_results": {"notes": ["Through its 6 S, In shares faces with 2 Ac, edges with 4 Ac, and corners with 6 Cr and 2 Ac. Through its 6 S, Cr shares faces with 2 Ac, edges with 4 Ac, and corners with 6 In and 2 Ac. Through its 8 S, Ac shares faces with 1 In and 1 Cr, edges with 2 In, 2 Cr and 4 Ac, and corners with 1 In, 1 Cr and 6 Ac.", "The formation energy is relative to tetragonal In, antiferromagnetic bcc Cr, fcc Ac and orthorhombic S₈.", "The band gap is direct, at Γ. Both edges of the gap belong to the majority spin.", "Without a U, the gap in r²SCAN of a compound with moments on an open d shell can be several times too narrow."]}, "run_times": {"relaxation_and_ground_state": ["The learned potential PET-OMat, first guess at the structure, which DFT may not use (20 atoms): 13 s on 4 vCPUs (AMD EPYC).", "r²SCAN single point, 6 runs (20 atoms): from 25 s (18 k-points, light settings) to 60 s (24 k-points, spin-polarised, light settings) on 4 vCPUs (Intel Xeon), summing to 5.0 min.", "r²SCAN single point, 13 runs (spin-polarised): from 13 s (20 atoms, 18 k-points, light settings) to 10 min (80 atoms, 32 k-points) on 16 vCPUs (Intel Xeon), summing to 25 min.", "r²SCAN relaxation (20 atoms, 24 k-points, spin-polarised, 7 steps): 1.9 min on 16 vCPUs (Intel Xeon).", "r²SCAN single point with band energies, 4 runs (20 atoms, spin-polarised): from 46 s (18 k-points, bands at 15 k-points) to 2.3 min (128 k-points, bands at 69 k-points) on 16 vCPUs (Intel Xeon), summing to 6.1 min.", "r²SCAN+SOC single point with band energies (20 atoms, 18 k-points, bands at 15 k-points): 4.7 min on 16 vCPUs (Intel Xeon).", "Together these used 10 vCPU-hours."]}}